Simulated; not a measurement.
{"film": "amorphous In–Ga–Zn oxide (In:Ga:Zn = 1:2:1)", "defect": "an oxygen vacancy", "method": "Plane-wave PAW DFT in VASP 6.6.1, with the potentials In_d, Ga_d_GW, Zn, O and H, at 450 eV, in a periodic amorphous cell of about 72 metal atoms, made self-consistent at the one k-point (¼, ¼, ¼). Each run begins with a rough one in PBEsol, which in a charged cell gives a BRMIX warning, as it starts from neutral atoms. Every run is a single point at a structure that r²SCAN relaxed in our DFT code, in a cell that a learned potential had quenched. A defect's structure is a minimum from a search about one site. It needn't be the lowest there, nor its charge the stable one. The cell has one defect for about 100 O, and a uniform background cancels any charge. Its O are matched to the perfect film's by the least movement, which also names any vacant site, and a distance from the defect is from the nearest of that site and its H. r²SCAN and LAK are meta-GGAs, and HSE06 is a screened hybrid. A quadrupole coupling, as NMR sees it, is C_Q = eQV_zz/h, where V_zz is the largest principal value in size of the electric field gradient at the nucleus, with the atoms at rest and no spin. η is that tensor's asymmetry, from 0 to 1, and near 1 the sign of C_Q means little. Q is 2.85783 for ²H, −25.58 for ¹⁷O, 772 for ¹¹⁵In, 107 for ⁷¹Ga and 122 for ⁶⁷Zn, in mb (Pyykkö, Mol. Phys. 116, 1328, 2018), the last good to 8%. The cores are frozen, so their polarisation is left out. The atoms described are any H, any hydroxyl's O, the nearest metal to any H on metal and, where electrons are trapped, the nearby metal or pair of metals whose spheres gain most s electrons in r²SCAN. Beside an H, those must also match the metals that hold the electrons in our DFT code. If that leaves no O or no metal, the most changed one is added, which is that within 4 Å whose 1s level the defect moves most, up or down. In, Ga and Zn count as bonded to O within 2.65, 2.35 and 2.5 Å, and to H within 2.45, 2.2 and 2.25, and H to O within 1.3.", "film's_making": "The film is modelled by 8 cubic, periodic and stoichiometric cells of 171 atoms, with no surface and no hydrogen of their own. A learned potential cooled each from a melt, at 10 K/ps from 1,900 to 700 K, at no pressure. r²SCAN relaxed the cells to zero pressure, though a cube keeps a shear stress of about 1 GPa, and aged them: it put a vacancy (neutral, and +2) or a proton at each O, or a hydride beside each metal atom, relaxed, undid that and relaxed again, and kept any form that was over 0.04 eV lower with no O–O or metal–metal bond. A wider search can still find lower ones. A sputtered or ALD film isn't made so, and its structure may differ.", "known_errors": "Against PySCF's r²SCAN with all electrons in 11 small molecules, the gradients at In, Ga and Zn were on average 10 to 12% too small with the usual potentials, and 2 to 4% with semicore ones, which free the next s and p shells. With either they were about 4% too small at O, and 3% too large at H. In four cells of amorphous InGaZnO₄, semicore potentials raised In's by 10%, Ga's by 9% and Zn's by 4%. No value here is corrected for that. In five defects' cells with the usual potentials, a cutoff of 600 eV or four k-points moved an element's in r²SCAN by under 1% on average. No larger cell was tried, and no second code has repeated a film.", "lab_check": "Against seven measured couplings of Zn, Ga and O in crystalline oxides and hydroxides, r²SCAN's median miss was 20%, which misses our bar of 15%, LAK's 20% and HSE06's 18%. r²SCAN's were 20 to 26% too small at three Ga, 43% at the one Zn, and up to 17% too large at three O. With semicore potentials, which we tried afterwards, its median miss was 18%. We found none at In or H, or in a film.", "series": "Quadrupole couplings: oxygen vacancies in amorphous In–Ga–Zn oxide (In:Ga:Zn = 1:2:1)", "cell": {"name": "cell 5, site 151", "atoms_with_no_defect": "In18 Ga36 Zn18 O99", "side_Å": 13.03, "film's_density_g/cm³": 5.66}, "charge": "0", "metals_about_the_vacant_site_in_the_perfect_film": "InGa2", "atoms_within_4_Å_of_the_defect_or_described_below,_by_their_numbers_in_this_cell,_xyz_in_Å": "the vacant site: 0.00 0.00 0.00; Ga 44: -0.26 0.28 -1.55; In 17: 1.48 1.09 0.30; Ga 51: -0.82 -0.65 2.13; O 89: -0.02 0.96 2.25; O 119: 0.02 -2.49 -0.97; O 75: -2.10 -0.15 -1.71; Zn 67: 1.17 -2.46 0.55; O 112: 0.39 -1.93 2.30; O 150: 2.73 -1.36 0.36; O 120: -0.86 2.08 -2.13; O 117: -2.48 -1.15 1.74; O 73: 0.66 0.09 -3.17; O 139: 1.12 3.07 -0.30; O 136: 2.89 0.72 -1.66; In 3: -3.45 -0.87 -0.23; Ga 29: -2.71 1.74 -1.70; O 98: 3.18 0.94 1.52; Ga 18: 3.33 -1.05 -1.35; Zn 69: -0.59 3.80 -0.97; Ga 50: -1.54 -3.50 -1.05", "nuclei": [{"nucleus": "¹⁷O of atom 112", "is": "the most changed O within 4 Å", "neighbours_(and_how_many_O_each_metal_has)": "Ga at 1.77 Å (3 O), Zn at 1.98 Å (4 O), In at 2.10 Å (5 O)", "from_the_defect_Å": 3.03, "in_the_perfect_film": "Ga at 1.81 Å (4 O), Zn at 1.98 Å (4 O), In at 2.06 Å (5 O)", "moved_from_there_Å": 0.11, "in_the_perfect_film_in_r²SCAN": {"C_Q_MHz": 5.26, "η": 0.86}, "C_Q_MHz": {"r²SCAN": 5.91, "LAK": 5.49, "HSE06": 6.13}, "η": {"r²SCAN": 0.57, "LAK": 0.53, "HSE06": 0.61}}, {"nucleus": "⁷¹Ga of atom 44", "is": "a metal with a share of the trapped electrons", "neighbours": "O at 1.87, 1.90 and 1.98 Å; nearest metal In at 2.66 Å", "from_the_defect_Å": 1.6, "in_the_perfect_film": "O at 1.81, 1.82, 1.85 and 1.95 Å; nearest metal Ga at 2.83 Å", "moved_from_there_Å": 0.37, "s_electrons_gained_in_r²SCAN": 0.1, "in_the_perfect_film_in_r²SCAN": {"C_Q_MHz": 23.2, "η": 0.63}, "C_Q_MHz": {"r²SCAN": 21.7, "LAK": 22.8, "HSE06": 22.4}, "η": {"r²SCAN": 0.72, "LAK": 0.81, "HSE06": 0.73}}, {"nucleus": "¹¹⁵In of atom 17", "is": "a metal with a share of the trapped electrons", "neighbours": "O at 2.10, 2.10, 2.44 and 2.47 Å; nearest metal Ga at 2.66 Å", "from_the_defect_Å": 1.86, "in_the_perfect_film": "O at 2.05, 2.05, 2.10, 2.35 and 2.46 Å; nearest metal Ga at 3.15 Å", "moved_from_there_Å": 0.31, "s_electrons_gained_in_r²SCAN": 0.1, "in_the_perfect_film_in_r²SCAN": {"C_Q_MHz": 329, "η": 0.63}, "C_Q_MHz": {"r²SCAN": 338, "LAK": 343, "HSE06": 361}, "η": {"r²SCAN": 0.83, "LAK": 0.86, "HSE06": 0.82}}], "other_atoms_within_4_Å": {"columns": "the atom (and its neighbours), its distance from the defect in Å, C_Q in MHz in the perfect film in r²SCAN, the same here in r²SCAN, LAK and HSE06, and η here in r²SCAN", "rows": ["Ga 51 (3 O, was 4 O) 2.37 24.6 64.3 64.3 66.5 0.16", "O 89 (InGa2) 2.45 5.78 6.46 6.03 6.66 0.49", "O 119 (InGaZn) 2.67 2.70 2.86 2.76 2.96 0.79", "O 75 (In2Ga2) 2.72 -2.09 -2.02 -1.87 -2.14 0.68", "Zn 67 (4 O) 2.79 12.8 14.3 14.7 14.5 0.46", "O 150 (Ga2Zn) 3.07 4.68 4.40 4.18 4.55 0.47", "O 120 (Ga2Zn2) 3.10 -1.15 -1.52 -1.51 -1.48 0.45", "O 117 (InGaZn) 3.24 6.38 6.44 6.01 6.64 0.45", "O 73 (Ga3Zn, was Ga3) 3.24 5.37 4.80 4.64 4.92 0.75", "O 139 (In2Zn) 3.29 5.66 5.36 4.88 5.62 0.47", "O 136 (InGa2Zn) 3.41 -2.15 -2.76 -2.69 -2.85 0.30", "In 3 (6 O, was 5 O) 3.57 244 341 339 354 0.26", "Ga 29 (5 O) 3.64 -9.6 9.6 9.6 9.8 0.97", "O 98 (In2Ga) 3.65 5.65 5.54 5.15 5.78 0.32", "Ga 18 (4 O) 3.75 17.4 18.0 17.9 18.6 0.34", "Zn 69 (5 O) 3.97 -13.0 12.1 12.3 12.0 0.84", "Ga 50 (4 O) 3.97 -20.2 -17.8 -17.9 -18.6 0.69"]}, "run_times": ["r²SCAN ground state, with core levels and field gradients, in VASP, 2 runs (170 to 171 atoms): 551 to 875 s each on 16 vCPUs (AMD EPYC).", "LAK ground state, with core levels and field gradients, in VASP (170 atoms): 902 s on 16 vCPUs (Intel Xeon).", "HSE06 ground state, with core levels and field gradients, in VASP (170 atoms): 3,443 s on 16 vCPUs (Intel Xeon)."]}